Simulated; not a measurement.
{"formula": "K3Pm2BiSe6", "space_group": "C2/m", "property": "effective masses", "method": {"name": "r²SCAN+rVV10 without spin–orbit coupling or phonons, as the bare bands' conductivity masses, averaged over each edge's carriers at 300 K", "program": "Our DFT code and BoltzTraP2 26.3.1", "known_error": "Without spin–orbit coupling, masses in compounds of Tl, Pb, Bi, Po or At can be far off, and in our tests on two lead chalcogenides were about four times the measured ones or more."}, "notes": ["A carrier's mass is the harmonic mean over directions.", "The distance to the next band is the least at one k-point, among the states within 0.1 eV of the edge.", "Spin–orbit coupling on its heavy atoms can change the masses markedly.", "Real 4f levels, which are left out, can lie within the gap, and then take the place of a band edge.", "Coordinates of k are in the reciprocal axes of the conventional cell.", "The remaining notes are on the crystal's structure and ground state.", "Pm is calculated as trivalent, with its 4f electrons held in the core, so their moment and levels are left out. Its PAW file is pslibrary's, regenerated with an added f projector that was set by agreement with VASP.", "Without spin–orbit coupling, the gap in r²SCAN+rVV10 of a compound of Pb, Bi or Po can be far wider than the real one, as it is in PbTe and Bi₂Te₃.", "With spin–orbit coupling a gap in r²SCAN+rVV10 is usually too narrow, so it needn't be nearer the real one than the gap without.", "The ground state's values with spin–orbit coupling are our DFT code's without it, plus the changes that VASP finds in r²SCAN, since our DFT code can't add it with our PAW files that hold 4f electrons in the core."], "caution": "The crystal's structure or ground state is in some doubt; see the notes after the results.", "structure": {"cell": {"a": 7.412, "b": 12.838, "c": 7.962, "beta": 108.07}, "sites": [["K", "2a", 0, 0, 0], ["K", "4g", 0, 0.3346, 0], ["Pm", "4h", 0, 0.1668, 0.5], ["Bi", "2d", 0, 0.5, 0.5], ["Se", "4i", 0.2368, 0, 0.7135], ["Se", "8j", 0.2384, 0.3329, 0.7139]], "relaxed_in": "r²SCAN+rVV10", "starting_structure": "a calculated one from the Alexandria database"}, "values": {"electron_mass_mₑ": 0.82, "electron_masses_by_direction_mₑ": {"at 6° from the normal to the ab plane": 0.68, "along b": 0.91, "at 6° from a": 0.93}, "electron_density_of_states_mass_mₑ": 1.6, "effective_density_of_conduction_states_at_300_K_per_cm3": 5e+19, "conduction_bottom_at": "zone-boundary point k = (0, 1, 0)", "distance_to_the_next_conduction_band_eV": 0.24, "hole_mass_mₑ": 1.8, "hole_masses_by_direction_mₑ": {"along a": 1.2, "along b": 1.3, "normal to the ab plane": 9.8}, "hole_density_of_states_mass_mₑ": 5.8, "effective_density_of_valence_states_at_300_K_per_cm3": 3.5e+20, "valence_top_at": "near k = (0.2, 0, −0.08)", "distance_to_the_next_valence_band_eV": 0.02}, "ground_state": {"method": "r²SCAN+rVV10", "program": "our DFT code", "energy_above_hull_meV_per_atom": 0, "magnetic_order_without_4f_moments": "none"}, "notes_on_the_results": {"notes": ["The remaining notes are on the crystal's structure and ground state.", "The ground state's band edges weren't searched for again with spin–orbit coupling, so its gap with that may be too wide."]}, "run_times": {"this_property": ["Our DFT code, r²SCAN+rVV10 single point with band energies, 6 runs (12 atoms, 3×3×3 k-mesh): from 4 s (bands at 28 k-points) to 48 s (bands at 320 k-points) on 16 vCPUs, summing to 2.4 min.", "Our DFT code, r²SCAN+rVV10 single point with band energies (12 atoms, 3×3×3 k-mesh, bands at 1 k-point): 10 s on 4 vCPUs (Intel Xeon).", "BoltzTraP2, band interpolation and Boltzmann transport (12 atoms, 7 bands, 608 irreducible k-points): 23 s on 4 vCPUs (AMD EPYC).", "Together these used 41 vCPU-minutes."]}}